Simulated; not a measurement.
{"formula": "RbYbO2", "space_group": "R-3m", "property": "band gap and magnetic moments under pressure", "method": {"name": "r²SCAN, from cells of slightly less and more volume with the shape and atoms relaxed, at 0 K", "program": "dft", "known_error": "In our tests of r²SCAN on nine mostly stiff crystals without moments, the gap's dE/d ln V was on average 1.0 eV from the measured one and its dE/dP 7 meV per GPa, though a soft crystal's error per GPa can be many times that, and those tests say nothing of a magnet's slopes."}, "notes": ["The slopes leave out spin–orbit coupling, which can change them.", "The remaining notes are on the crystal's structure and ground state.", "r²SCAN binds trivalent Yb too weakly, by about 0.6 eV for each Yb atom beyond its usual error, and divalent YbCl₂ by 0.4, in our tests against measurement. It also puts Yb's filled 4f levels too high, which narrows the gap of a compound of divalent Yb or closes it.", "Beside the open 4f shell of trivalent Ce, Eu or Yb, the gap in r²SCAN usually opens at the 4f levels, and was 4 to 8 times too narrow in our tests on five oxides.", "With spin–orbit coupling a gap in r²SCAN is usually too narrow, so it needn't be nearer the real one than the gap without.", "r²SCAN can choose the wrong magnetic order, or give one to a crystal that really has none."], "caution": "Some of these results are doubtful; see the notes after them.", "values": {"gap_slope_with_pressure_meV_per_GPa": 3.0, "gap_slope_with_log_volume_eV": -0.27, "least_direct_gap_slope_with_log_volume_eV": -0.97, "log_moment_slope_with_log_volume": 0.02, "hydrostatic_bulk_modulus_GPa": 90.4}, "structure": {"cell": {"a": 3.426, "c": 19.375}, "sites": [["Rb", "3a", 0, 0, 0], ["Yb", "3b", 0, 0, 0.5], ["O", "6c", 0, 0, 0.2244]], "relaxed_in": "r²SCAN", "starting_structure": "a measured one from the Crystallography Open Database"}, "ground_state": {"method": "r²SCAN", "program": "dft", "energy_above_hull_meV_per_atom": 0, "band_gap_eV": 0.62, "band_gap_with_spin_orbit_eV": 0.39, "magnetic_order": "ferromagnetic", "kind_of_order_is_decided_in_this_method": false}, "notes_on_the_results": {"notes": ["With 2% less and more volume (steps of 0.02 in ln V), and the shape and atoms relaxed, in the same magnetic order, the pressure changes by +1.89 and −1.72 GPa, which is a bulk modulus of 90.4 GPa. Each 1% of volume changes a by 0.30% and c by 0.40%.", "The r²SCAN gap changes by +5 meV when squeezed and by −6 meV when stretched, so dE/d ln V is −0.27 eV and dE/dP is 3.0 meV per GPa.", "The least direct gap changes by +19 meV when squeezed and by −20 meV when stretched, so its dE/d ln V is −0.97 eV and its dE/dP is 10.7 meV per GPa.", "The integral of the spin density's size, which is 0.26 μB per atom, changes by −0.02% when squeezed and by +0.04% when stretched, so d ln m/d ln V is 0.02. The net moment doesn't change.", "A slope of under 1 eV in the volume is within the method's error, so even its sign is unsure.", "The remaining notes are on the crystal's structure and ground state.", "The magnetic order is undecided, since the lowest states are too close to rank with confidence."]}, "run_times": {"this_property": ["r²SCAN relaxation in a fixed cell, 5 runs (4 atoms, 578 k-points, spin-polarised): from 29 s (1 step) to 67 s (3 steps) on 4 vCPUs (AMD EPYC), summing to 3.8 min.", "r²SCAN single point with band energies, 3 runs (4 atoms, 578 k-points, spin-polarised): from 22 s to 35 s (both of those: bands at 59 k-points) on 4 vCPUs (AMD EPYC), summing to 88 s.", "Together these used 21 vCPU-minutes."]}}